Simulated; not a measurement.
{"series": "Ions by the loss of CF3 from fluoropropenes, in the gas", "what_changes": "the number and places of the fluorines", "about": "These values are gathered from the members' own records, and the series may have further members that aren't given here. A pair of members is compared in the methods that have both. The methods disagree on it if two put it in opposite orders, each by more than any stated margin, and it's otherwise too close to tell if one is within that margin. Signs are counted likewise. A percentage is null where the mean size is within the margin. Agreement between methods doesn't show that they're right.", "quantities": [{"quantity": "the threshold at 0 K of dissociative attachment, with the electron on what is lost, in eV", "methods_and_checks": ["A threshold is the least energy that an electron has to bring for the parts at rest, with no barrier or resonance calculated, and a negative one means that the step gives out energy. Single points in PySCF, in a triple-zeta basis with diffuse functions (quadruple zeta for CCSD(T)), on ωB97X-D3(BJ) structures, with a shared spin–orbit shift and, unless the value is vertical, zero-point energy. A member may never have been made. Each ion has the lowest form that any start reached. Other isomers weren't searched for, and may lie lower. Thresholds of attachment aren't checked against measurements."], "members": [{"member": "e⁻ + CF3CH=CF2 → CF2=CH + CF3⁻", "ωB97M-V": 3.0, "PBE0-D3(BJ)": 3.12, "r²SCAN-D4": 2.93, "B2GP-PLYP-D3(BJ)": 3.04, "CCSD(T)": 3.01}, {"member": "e⁻ + CF3CF=CHF → CHF=CF + CF3⁻", "ωB97M-V": 2.94, "PBE0-D3(BJ)": 3.01, "r²SCAN-D4": 2.84, "B2GP-PLYP-D3(BJ)": 2.97, "CCSD(T)": 2.96}, {"member": "e⁻ + C3F6 → C2F3 + CF3⁻", "ωB97M-V": 2.95, "PBE0-D3(BJ)": 3.01, "r²SCAN-D4": 2.87, "B2GP-PLYP-D3(BJ)": 2.97, "CCSD(T)": 2.95}], "agreement": {"margin": 0.05, "all methods": {"on_each_member's_sign": {"agree": 3, "disagree": 0}, "on_each_pair's_order": {"agree": 0, "disagree": 0, "too_close_to_tell": 3}}, "PBE0-D3(BJ) against ωB97M-V": {"on_each_member's_sign": {"agree": 3, "disagree": 0}, "on_each_pair's_order": {"agree": 1, "disagree": 0, "too_close_to_tell": 2}, "mean_difference": 0.0833, "mean_absolute_difference_as_percent_of_the_mean_size": 2.8, "mean_absolute_difference_in_changes_between_members_as_percent_of_their_mean_size": null}, "r²SCAN-D4 against ωB97M-V": {"on_each_member's_sign": {"agree": 3, "disagree": 0}, "on_each_pair's_order": {"agree": 1, "disagree": 0, "too_close_to_tell": 2}, "mean_difference": -0.0833, "mean_absolute_difference_as_percent_of_the_mean_size": 2.8, "mean_absolute_difference_in_changes_between_members_as_percent_of_their_mean_size": null}, "B2GP-PLYP-D3(BJ) against ωB97M-V": {"on_each_member's_sign": {"agree": 3, "disagree": 0}, "on_each_pair's_order": {"agree": 1, "disagree": 0, "too_close_to_tell": 2}, "mean_difference": 0.03, "mean_absolute_difference_as_percent_of_the_mean_size": 1.0, "mean_absolute_difference_in_changes_between_members_as_percent_of_their_mean_size": null}, "CCSD(T) against ωB97M-V": {"on_each_member's_sign": {"agree": 3, "disagree": 0}, "on_each_pair's_order": {"agree": 0, "disagree": 0, "too_close_to_tell": 3}, "mean_difference": 0.01, "mean_absolute_difference_as_percent_of_the_mean_size": 0.3, "mean_absolute_difference_in_changes_between_members_as_percent_of_their_mean_size": null}}}, {"quantity": "the threshold at 0 K of dissociative ionisation, in eV", "methods_and_checks": ["A threshold is the least energy that an electron has to bring for the parts at rest, with no barrier or resonance calculated, and a negative one means that the step gives out energy. Single points in PySCF, in a triple-zeta basis with diffuse functions (quadruple zeta for CCSD(T)), on ωB97X-D3(BJ) structures, with a shared spin–orbit shift and, unless the value is vertical, zero-point energy. A member may never have been made. Each ion has the lowest form that any start reached. Other isomers weren't searched for, and may lie lower. The check that follows covers only the members that are marked as within it. On 16 measured thresholds of dissociative ionisation (of halomethanes, three hydrides and three carbonyls), ωB97M-V is off by a mean of 0.25 eV (2.1%), which passes the limit of 3% that was set beforehand, as do its trends."], "members": [{"member": "e⁻ + CF3CH=CF2 → CF2=CH⁺ + CF3 + 2 e⁻", "note": "It's within the check. The singlet of CF2=CH⁺ lies too close to its triplet to be sure of its spin.", "ωB97M-V": 14.95, "PBE0-D3(BJ)": 14.71, "r²SCAN-D4": 14.47, "B2GP-PLYP-D3(BJ)": 14.87, "CCSD(T)": 15.09}, {"member": "e⁻ + CF3CF=CHF → CHF=CF⁺ + CF3 + 2 e⁻", "note": "It's within the check. The methods disagree on the spin of CHF=CF⁺: the triplet is lower in r²SCAN-D4, by up to 0.05 eV. The relaxed CHF=CF⁺ is taken as the singlet in every method.", "ωB97M-V": 14.4, "PBE0-D3(BJ)": 14.33, "r²SCAN-D4": 14.23, "B2GP-PLYP-D3(BJ)": 14.4, "CCSD(T)": 14.54}, {"member": "e⁻ + C3F6 → C2F3⁺ + CF3 + 2 e⁻", "note": "It's within the check. The singlet of C2F3⁺ lies too close to its triplet to be sure of its spin.", "ωB97M-V": 14.65, "PBE0-D3(BJ)": 14.34, "r²SCAN-D4": 14.08, "B2GP-PLYP-D3(BJ)": 14.56, "CCSD(T)": 14.83}], "agreement": {"margin": 0.05, "all methods": {"on_each_member's_sign": {"agree": 3, "disagree": 0}, "on_each_pair's_order": {"agree": 2, "disagree": 1}}, "PBE0-D3(BJ) against ωB97M-V": {"on_each_member's_sign": {"agree": 3, "disagree": 0}, "on_each_pair's_order": {"agree": 2, "disagree": 0, "too_close_to_tell": 1}, "mean_difference": -0.207, "mean_absolute_difference_as_percent_of_the_mean_size": 1.4, "mean_absolute_difference_in_changes_between_members_as_percent_of_their_mean_size": 43.6}, "r²SCAN-D4 against ωB97M-V": {"on_each_member's_sign": {"agree": 3, "disagree": 0}, "on_each_pair's_order": {"agree": 2, "disagree": 1}, "mean_difference": -0.407, "mean_absolute_difference_as_percent_of_the_mean_size": 2.8, "mean_absolute_difference_in_changes_between_members_as_percent_of_their_mean_size": 72.7}, "B2GP-PLYP-D3(BJ) against ωB97M-V": {"on_each_member's_sign": {"agree": 3, "disagree": 0}, "on_each_pair's_order": {"agree": 3, "disagree": 0}, "mean_difference": -0.0567, "mean_absolute_difference_as_percent_of_the_mean_size": 0.4, "mean_absolute_difference_in_changes_between_members_as_percent_of_their_mean_size": 16.4}, "CCSD(T) against ωB97M-V": {"on_each_member's_sign": {"agree": 3, "disagree": 0}, "on_each_pair's_order": {"agree": 3, "disagree": 0}, "mean_difference": 0.153, "mean_absolute_difference_as_percent_of_the_mean_size": 1.0, "mean_absolute_difference_in_changes_between_members_as_percent_of_their_mean_size": 7.3}}}, {"quantity": "the threshold at 0 K of dissociative attachment, with the electron on what remains, in eV", "methods_and_checks": ["A threshold is the least energy that an electron has to bring for the parts at rest, with no barrier or resonance calculated, and a negative one means that the step gives out energy. Single points in PySCF, in a triple-zeta basis with diffuse functions (quadruple zeta for CCSD(T)), on ωB97X-D3(BJ) structures, with a shared spin–orbit shift and, unless the value is vertical, zero-point energy. A member may never have been made. Each ion has the lowest form that any start reached. Other isomers weren't searched for, and may lie lower. Thresholds of attachment aren't checked against measurements."], "members": [{"member": "e⁻ + CF3CH=CF2 → CF2=CH⁻ + CF3", "ωB97M-V": 2.89, "PBE0-D3(BJ)": 2.87, "r²SCAN-D4": 2.72, "B2GP-PLYP-D3(BJ)": 2.82, "CCSD(T)": 2.85}, {"member": "e⁻ + CF3CF=CHF → CHF=CF⁻ + CF3", "ωB97M-V": 2.7, "PBE0-D3(BJ)": 2.71, "r²SCAN-D4": 2.56, "B2GP-PLYP-D3(BJ)": 2.64, "CCSD(T)": 2.68}, {"member": "e⁻ + C3F6 → C2F3⁻ + CF3", "ωB97M-V": 2.36, "PBE0-D3(BJ)": 2.39, "r²SCAN-D4": 2.27, "B2GP-PLYP-D3(BJ)": 2.3, "CCSD(T)": 2.34}], "agreement": {"margin": 0.05, "all methods": {"on_each_member's_sign": {"agree": 3, "disagree": 0}, "on_each_pair's_order": {"agree": 3, "disagree": 0}}, "PBE0-D3(BJ) against ωB97M-V": {"on_each_member's_sign": {"agree": 3, "disagree": 0}, "on_each_pair's_order": {"agree": 3, "disagree": 0}, "mean_difference": 0.00667, "mean_absolute_difference_as_percent_of_the_mean_size": 0.8, "mean_absolute_difference_in_changes_between_members_as_percent_of_their_mean_size": 9.4}, "r²SCAN-D4 against ωB97M-V": {"on_each_member's_sign": {"agree": 3, "disagree": 0}, "on_each_pair's_order": {"agree": 3, "disagree": 0}, "mean_difference": -0.133, "mean_absolute_difference_as_percent_of_the_mean_size": 5.0, "mean_absolute_difference_in_changes_between_members_as_percent_of_their_mean_size": 15.1}, "B2GP-PLYP-D3(BJ) against ωB97M-V": {"on_each_member's_sign": {"agree": 3, "disagree": 0}, "on_each_pair's_order": {"agree": 3, "disagree": 0}, "mean_difference": -0.0633, "mean_absolute_difference_as_percent_of_the_mean_size": 2.4, "mean_absolute_difference_in_changes_between_members_as_percent_of_their_mean_size": 1.9}, "CCSD(T) against ωB97M-V": {"on_each_member's_sign": {"agree": 3, "disagree": 0}, "on_each_pair's_order": {"agree": 3, "disagree": 0}, "mean_difference": -0.0267, "mean_absolute_difference_as_percent_of_the_mean_size": 1.0, "mean_absolute_difference_in_changes_between_members_as_percent_of_their_mean_size": 3.8}}}]}